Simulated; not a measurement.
{"formula": "K2(O2)F2", "space_group": "P2_1/c", "property": "refractive index and optical absorption", "method": {"name": "r²SCAN by independent particles, moved to HSE06's gap, without excitons, local fields, phonons or spin–orbit coupling", "program": "dft", "known_error": "We have no test on magnets, and in our tests on 54 other crystals with direct gaps over 1.2 eV, it missed the refractive index measured below the gap by 3% on average."}, "notes": ["In a magnet one shift for all transitions is crude, and those within an ion's own shell, which colour many such crystals, are missing.", "The onsets share the error of HSE06's gap. We have no test on such magnets, and in our tests on 44 magnetic insulators of 3d metals HSE06 missed the measured gap by 0.7 eV on average.", "The remaining notes are on the crystal's structure and ground state.", "Where the moments lie on non-metals, the gap in r²SCAN can be far narrower than a hybrid functional's.", "r²SCAN can choose the wrong magnetic order, or give one to a crystal that really has none."], "caution": "The crystal's structure or ground state is in some doubt; see the notes after the results.", "structure": {"cell": {"a": 9.998, "b": 3.669, "c": 7.429, "beta": 122.28}, "sites": [["K", "4e", 0.1585, 0.2498, 0.4889], ["O", "4e", 0.5003, 0.5508, 0.5773], ["F", "4e", 0.1519, 0.7512, 0.234]], "relaxed_in": "r²SCAN", "starting_structure": "a calculated one from the Alexandria database"}, "values": {"refractive_index_at_long_wavelengths": 1.36, "electronic_permittivity": 1.86, "refractive_index_at_589_nm": 1.37, "refractive_index_at_589_nm_by_polarisation": {"perpendicular to the bc plane": 1.34, "along b": 1.34, "along c": 1.43}, "birefringence_at_long_wavelengths": 0.083, "birefringence_at_589_nm": 0.083, "abbe_number": 66, "onset_of_direct_absorption_at_1_per_μm_eV": 4.1, "onset_above_band_gap_eV": 0.25, "onset_of_direct_absorption_at_10_per_μm_eV": 9.2, "direct_absorption_at_589_nm_per_μm": 0, "efficiency_of_an_ideal_solar_cell_0.5_μm_thick_by_direct_absorption_percent": 0.0}, "ground_state": {"method": "r²SCAN", "program": "dft", "energy_above_hull_meV_per_atom": 53, "magnetic_order": "ferromagnetic", "kind_of_order_is_decided_in_this_method": false}, "notes_on_the_results": {"notes": ["Every transition is moved up by 1.76 eV, which makes the least direct gap 3.85 eV, as in HSE06. That is also its band gap.", "The transition across r²SCAN's least direct gap, at Γ, is forbidden or nearly so: its Kane energy 2|p|²/m is under 0.01 eV. No transition at that point up to 3.0 eV higher has a mean Kane energy of 1 eV.", "Some polarisation reaches 1 per μm at 4.07 eV, and each has done so by 4.50 eV. But they don't all reach it at once until 8.65 eV.", "Up to 11 eV, the mean ε₂, smoothed by 0.1 eV, has peaks of 0.20 at 4.3 eV and 3.1 at 9.5 eV.", "The remaining notes are on the crystal's structure and ground state.", "The crystal's relaxation moved far from the starting structure.", "The magnetic order is undecided, since the lowest states are too close to rank with confidence."]}, "run_times": {"this_property": ["HSE06 single point with band energies (12 atoms, 36 k-points, bands at 7 k-points, spin-polarised): 43 s on 16 vCPUs (Intel Xeon).", "r²SCAN single point with independent-particle optics (12 atoms, 180 k-points, 90-point k-mesh for the optics, 92 bands, k·p interpolation between the k-points, spin-polarised): 33 s on 16 vCPUs (Intel Xeon).", "r²SCAN single point with independent-particle optics (12 atoms, 180 k-points, 1 k-point for the optics, 20 empty bands, spin-polarised): 37 s on 16 vCPUs (Intel Xeon).", "Together these used 30 vCPU-minutes."]}}